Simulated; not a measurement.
{"formula": "SrY3Pt8", "space_group": "P3m1", "property": "optical response and colour of a metal", "method": {"name": "r²SCAN", "program": "dft", "known_error": "In our tests on 21 metals, its reflectance near 633 nm missed the measured one by 4 percentage points in the median, but by 19 to 28 in copper, TiN and AuAl₂, and in an earlier test by 38 in VN."}, "notes": ["The spectrum is that of independent particles, without local fields or spin–orbit coupling. The free electrons' damping isn't calculated, but taken as 0.1 eV. The transitions between bands are smeared by 0.1 eV, and their lifetimes, which would smooth peaks and dips, are left out.", "A reflectance is a flat surface's at normal incidence, and the colour is that of its mirror reflection in daylight. They and ε are means over polarisations. The film is free-standing and has that mean ε, and the sunlight is AM1.5G. The sphere is far smaller than the wavelength, and a value for a range is a mean over photon energy.", "The lowest plasmon is taken as the first energy at which ε₁ rises through zero with an ε₂ under 2, or under 5 if that zero is sharp."], "values": {"unscreened_plasma_energy_of_free_electrons_eV": 2.88, "least_unscreened_plasma_energy_over_polarisations_eV": 2.75, "polarisation_of_plasmon_and_onset": "along c", "lowest_plasmon_eV": null, "interband_onset_eV": null, "reflectance_percent": {"450 nm": 53, "550 nm": 52, "633 nm": 54, "650 nm": 55}, "permittivity_at_633_nm": {"ε1": -0.1, "ε2": 20}, "interband_ε2": {"0.5 eV": 65, "0.75 eV": 58, "1 eV": 39, "1.25 eV": 34, "1.5 eV": 27, "2 eV": 20, "3 eV": 16, "5 eV": 6.1}, "plasmonic_quality_−ε1/ε2_at_633_nm": 0.01, "colour_CIELAB": {"L*": 78, "a*": 1, "b*": 0, "C*": 1}, "sunlight_absorbed_by_an_opaque_piece_percent": 42, "daylight_through_a_10_nm_film_percent": 23, "width_of_hyperbolic_range_eV": 0.0, "absorption_of_a_small_sphere_in_water_um2_per_um3": {"400 to 700 nm": 14, "700 to 1350 nm": 4.7}, "mean_interband_ε2_from_800_to_2500_nm": 43}, "structure": {"cell": {"a": 5.449, "c": 8.888}, "sites": [["Sr", "1a", 0, 0, 0], ["Y", "1a", 0, 0, 0.37], ["Y", "1b", "1/3", "2/3", 0.5024], ["Y", "1b", "1/3", "2/3", 0.8706], ["Pt", "1c", "2/3", "1/3", 0.4358], ["Pt", "1c", "2/3", "1/3", 0.9361], ["Pt", "3d", 0.4976, 0.5024, 0.1911], ["Pt", "3d", 0.8351, 0.1649, 0.6817]], "relaxed_in": "r²SCAN", "starting_structure": "a calculated one from the Alexandria database"}, "ground_state": {"method": "r²SCAN", "program": "dft", "energy_above_hull_meV_per_atom": 110, "magnetic_order": "none"}, "notes_on_the_results": {"notes": ["The free electrons' plasma energy is 2.88 eV (2.8 across c and 3.1 along c). The plasmon is given for light polarised along c, where the crystal conducts best. That polarisation's ε₁ first rises through zero at 0.45 eV, but with an ε₂ of 76 that is too damped to count as a plasmon. That polarisation has no plasmon up to 24 eV.", "For light polarised along c, the ε₂ of the transitions between bands is already over 1 at 0.3 eV, the lowest energy that is looked at, so no onset is given.", "At 633 nm, by axis, ε is 1.5 + 22i across c and −3.2 + 17i along c.", "The absorption of a small sphere of it in water has no strong, clear peak between 0.5 and 5 eV, but rises to 80 μm² per μm³ by 5 eV. The sphere's plasmon needs ε₁ near −3.5 and a small ε₂.", "From 0.97 eV to 2.18 eV, ε₁ is negative for one polarisation and positive for another, and that is the widest of several such stretches. But to count as hyperbolic it has to be larger in size than ε₂ in both, and no such range is 0.05 eV wide. Within that stretch it comes nearest at 1.60 eV, where ε is 4.5 + 25i across c and −14 + 27i along c."]}, "run_times": {"this_property": ["r²SCAN single point with independent-particle optics (12 atoms, 320 k-points, 222 bands, k·p interpolation between the k-points): 5.7 min on 4 vCPUs (Intel Xeon)."]}}